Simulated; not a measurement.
{"formula": "LaTaON2", "space_group": "P2_1/c", "property": "infrared spectrum", "method": {"name": "r²SCAN, from the harmonic vibrations at Γ and the Born charges", "program": "dft", "known_error": "In our tests of r²SCAN on 200 measured infrared and Raman lines of 41 crystals, half of the frequencies were within 1.6% and nine in ten within 7%, soft ones worst, but no intensity was compared with a measurement."}, "notes": ["By symmetry, the optical modes are 15Ag + 15Bg, seen in Raman spectra alone; and 14Au + 13Bu, seen in infrared spectra alone.", "Only a few kinds of bond are examined in naming a mode's motion, so it may also stretch others.", "The lines are at their harmonic, transverse frequencies. Stability away from Γ wasn't calculated. Intensities are areas, averaged over directions and for a mole of the formula as it's written. A relative one has the largest as 100, and is null where symmetry forbids the line. Brackets give the direction of the field that is absorbed. Only the main shares of the kinetic energy are given.", "The values leave out spin–orbit coupling.", "The remaining notes are on the crystal's structure and ground state.", "The gap in r²SCAN is typically 20 to 30% too narrow, by our tests."], "caution": "Some of these results are doubtful; see the notes after them.", "values": {"infrared_active_lines": 27, "strongest_line_cm-1": 77, "its_intensity_km_per_mol": 2378, "total_intensity_km_per_mol": 14214, "highest_polar_longitudinal_frequency_cm-1": 940, "lines": [{"frequency_cm-1": 22, "symmetry": "Ag", "relative_intensity": null, "raman_active": true, "kinetic_energy": "N 53%, La 27%"}, {"frequency_cm-1": 72, "symmetry": "Ag", "relative_intensity": null, "raman_active": true, "kinetic_energy": "Ta 94%"}, {"frequency_cm-1": 77, "symmetry": "Au (∥ b)", "relative_intensity": 100, "raman_active": false, "kinetic_energy": "N 55%, O 21%, La 18%"}, {"frequency_cm-1": 77, "symmetry": "Bu (⊥ b)", "relative_intensity": 79, "raman_active": false, "kinetic_energy": "La 38%, Ta 34%"}, {"frequency_cm-1": 78, "symmetry": "Bg", "relative_intensity": null, "raman_active": true, "kinetic_energy": "La 63%, Ta 31%"}, {"frequency_cm-1": 78, "symmetry": "Ag", "relative_intensity": null, "raman_active": true, "kinetic_energy": "La 61%, Ta 27%"}, {"frequency_cm-1": 92, "symmetry": "Bu (⊥ b)", "relative_intensity": 26, "raman_active": false, "kinetic_energy": "La 79%"}, {"frequency_cm-1": 96, "symmetry": "Au (∥ b)", "relative_intensity": 0, "raman_active": false, "kinetic_energy": "La 99%"}, {"frequency_cm-1": 99, "symmetry": "Ag", "relative_intensity": null, "raman_active": true, "kinetic_energy": "Ta 97%"}, {"frequency_cm-1": 101, "symmetry": "Bg", "relative_intensity": null, "raman_active": true, "kinetic_energy": "N 44%, La 39%"}, {"frequency_cm-1": 105, "symmetry": "Ag", "relative_intensity": null, "raman_active": true, "kinetic_energy": "La 96%"}, {"frequency_cm-1": 108, "symmetry": "Bg", "relative_intensity": null, "raman_active": true, "kinetic_energy": "Ta 79%, La 18%"}, {"frequency_cm-1": 130, "symmetry": "Au (∥ b)", "relative_intensity": 10, "raman_active": false, "kinetic_energy": "Ta 54%, La 42%"}, {"frequency_cm-1": 131, "symmetry": "Bu (⊥ b)", "relative_intensity": 11, "raman_active": false, "kinetic_energy": "La 61%, Ta 29%"}, {"frequency_cm-1": 142, "symmetry": "Bg", "relative_intensity": null, "raman_active": true, "kinetic_energy": "La 69%, N 19%"}, {"frequency_cm-1": 146, "symmetry": "Bg", "relative_intensity": null, "raman_active": true, "kinetic_energy": "La 89%"}, {"frequency_cm-1": 147, "symmetry": "Ag", "relative_intensity": null, "raman_active": true, "kinetic_energy": "La 71%, N 22%"}, {"frequency_cm-1": 173, "symmetry": "Bg", "relative_intensity": null, "raman_active": true, "kinetic_energy": "Ta 44%, N 36%"}, {"frequency_cm-1": 178, "symmetry": "Au (∥ b)", "relative_intensity": 1, "raman_active": false, "kinetic_energy": "La 90%"}, {"frequency_cm-1": 178, "symmetry": "Bu (⊥ b)", "relative_intensity": 100, "raman_active": false, "kinetic_energy": "La 43%, N 33%, O 19%"}, {"frequency_cm-1": 181, "symmetry": "Ag", "relative_intensity": null, "raman_active": true, "kinetic_energy": "La 32%, N 32%, Ta 29%"}, {"frequency_cm-1": 201, "symmetry": "Bg", "relative_intensity": null, "raman_active": true, "kinetic_energy": "Ta 77%"}, {"frequency_cm-1": 203, "symmetry": "Bu (⊥ b)", "relative_intensity": 71, "raman_active": false, "kinetic_energy": "Ta 51%, N 32%, O 17%"}, {"frequency_cm-1": 225, "symmetry": "Au (∥ b)", "relative_intensity": 3, "raman_active": false, "kinetic_energy": "Ta 64%, N 23%"}, {"frequency_cm-1": 232, "symmetry": "Au (∥ b)", "relative_intensity": 0, "raman_active": false, "kinetic_energy": "Ta 99%"}, {"frequency_cm-1": 243, "symmetry": "Ag", "relative_intensity": null, "raman_active": true, "kinetic_energy": "O 61%, Ta 27%"}, {"frequency_cm-1": 244, "symmetry": "Bu (⊥ b)", "relative_intensity": 43, "raman_active": false, "kinetic_energy": "Ta 69%, N 17%"}, {"frequency_cm-1": 257, "symmetry": "Au (∥ b)", "relative_intensity": 0, "raman_active": false, "kinetic_energy": "O 69%, N 24%"}, {"frequency_cm-1": 258, "symmetry": "Bg", "relative_intensity": null, "raman_active": true, "kinetic_energy": "O 51%, Ta 31%, N 17%"}, {"frequency_cm-1": 276, "symmetry": "Au (∥ b)", "relative_intensity": 14, "raman_active": false, "kinetic_energy": "N 70%, Ta 24%"}, {"frequency_cm-1": 292, "symmetry": "Bu (⊥ b)", "relative_intensity": 0, "raman_active": false, "kinetic_energy": "O 51%, N 49%"}, {"frequency_cm-1": 315, "symmetry": "Ag", "relative_intensity": null, "raman_active": true, "kinetic_energy": "N 60%, O 32%"}, {"frequency_cm-1": 324, "symmetry": "Au (∥ b)", "relative_intensity": 0, "raman_active": false, "kinetic_energy": "N 68%, O 32%"}, {"frequency_cm-1": 328, "symmetry": "Bu (⊥ b)", "relative_intensity": 0, "raman_active": false, "kinetic_energy": "N 93%"}, {"frequency_cm-1": 344, "symmetry": "Ag", "relative_intensity": null, "raman_active": true, "kinetic_energy": "N 55%, O 41%"}, {"frequency_cm-1": 348, "symmetry": "Bg", "relative_intensity": null, "raman_active": true, "kinetic_energy": "N 65%, O 15%"}, {"frequency_cm-1": 354, "symmetry": "Au (∥ b)", "relative_intensity": 0, "raman_active": false, "kinetic_energy": "N 95%"}, {"frequency_cm-1": 380, "symmetry": "Bu (⊥ b)", "relative_intensity": 0, "raman_active": false, "kinetic_energy": "N 60%, O 40%"}, {"frequency_cm-1": 382, "symmetry": "Ag", "relative_intensity": null, "raman_active": true, "kinetic_energy": "N 72%"}, {"frequency_cm-1": 404, "symmetry": "Au (∥ b)", "relative_intensity": 0, "raman_active": false, "kinetic_energy": "O 63%, N 36%"}, {"frequency_cm-1": 450, "symmetry": "Bg", "relative_intensity": null, "raman_active": true, "kinetic_energy": "O 63%, N 34%"}, {"frequency_cm-1": 471, "symmetry": "Ag", "relative_intensity": null, "raman_active": true, "kinetic_energy": "N 67%, O 32%"}, {"frequency_cm-1": 481, "symmetry": "Bg", "relative_intensity": null, "raman_active": true, "kinetic_energy": "N 93%"}, {"frequency_cm-1": 493, "symmetry": "Bu (⊥ b)", "relative_intensity": 5, "raman_active": false, "kinetic_energy": "O 55%, N 45%"}, {"frequency_cm-1": 498, "symmetry": "Ag", "relative_intensity": null, "raman_active": true, "kinetic_energy": "O 77%, N 23%"}, {"frequency_cm-1": 500, "symmetry": "Bg", "relative_intensity": null, "raman_active": true, "kinetic_energy": "N 54%, O 46%"}, {"frequency_cm-1": 507, "symmetry": "Au (∥ b)", "relative_intensity": 2, "raman_active": false, "kinetic_energy": "O 80%, N 20%"}, {"frequency_cm-1": 510, "symmetry": "Bg", "relative_intensity": null, "raman_active": true, "kinetic_energy": "O 60%, N 32%"}, {"frequency_cm-1": 533, "symmetry": "Ag", "relative_intensity": null, "raman_active": true, "kinetic_energy": "N 98%", "motion": "stretches Ta–N"}, {"frequency_cm-1": 537, "symmetry": "Bu (⊥ b)", "relative_intensity": 6, "raman_active": false, "kinetic_energy": "N 54%, O 45%"}, {"frequency_cm-1": 598, "symmetry": "Bu (⊥ b)", "relative_intensity": 49, "raman_active": false, "kinetic_energy": "N 83%, O 17%", "motion": "stretches Ta–N"}, {"frequency_cm-1": 641, "symmetry": "Bg", "relative_intensity": null, "raman_active": true, "kinetic_energy": "N 99%", "motion": "stretches Ta–N"}, {"frequency_cm-1": 659, "symmetry": "Ag", "relative_intensity": null, "raman_active": true, "kinetic_energy": "N 95%", "motion": "stretches Ta–N"}, {"frequency_cm-1": 678, "symmetry": "Au (∥ b)", "relative_intensity": 60, "raman_active": false, "kinetic_energy": "N 96%", "motion": "stretches Ta–N"}, {"frequency_cm-1": 860, "symmetry": "Au (∥ b)", "relative_intensity": 0, "raman_active": false, "kinetic_energy": "N 99%", "motion": "stretches Ta–N"}, {"frequency_cm-1": 911, "symmetry": "Bu (⊥ b)", "relative_intensity": 14, "raman_active": false, "kinetic_energy": "N 87%", "motion": "stretches Ta–N"}, {"frequency_cm-1": 943, "symmetry": "Bg", "relative_intensity": null, "raman_active": true, "kinetic_energy": "N 90%", "motion": "stretches Ta–N"}]}, "structure": {"cell": {"a": 5.694, "b": 5.665, "c": 8.179, "beta": 90.03}, "sites": [["La", "4e", 0.2417, 0.2493, 0], ["Ta", "4e", 0.2631, 0.7459, 0.7497], ["O", "4e", 0.0638, 0.0708, 0.7488], ["N", "4e", 0.2211, 0.747, 0.5001], ["N", "4e", 0.4482, 0.0469, 0.2513]], "relaxed_in": "r²SCAN", "starting_structure": "a calculated one from the Open Quantum Materials Database"}, "ground_state": {"method": "r²SCAN", "program": "dft", "energy_above_hull_meV_per_atom": 0, "magnetic_order": "none"}, "notes_on_the_results": {"notes": ["The second strongest line, at 178 cm⁻¹, is 100% as strong as the strongest, so a small error could make them change places.", "The Born charges, as means over directions and each element's atoms, are 4.23 for La, 8.27 for Ta, −3.55 for O and −4.48 for N. A line's dipole needn't follow from the mean Born charges, since their principal values run from −5.00 to −2.36 for O and from −7.62 to −2.63 for N.", "The lowest vibration at Γ, at 22 cm⁻¹, is too near zero to tell whether the crystal would distort.", "The remaining notes are on the crystal's structure and ground state.", "The crystal's structure is within 0.1 Å of space group Pbcm."]}, "run_times": {"this_property": ["r²SCAN DFPT Γ-point phonons, permittivity and Born charges with their ground state (20 atoms, 60 k-points, further k-points of its own for the field's response): 3.5 min on 16 vCPUs (Intel Xeon).", "r²SCAN DFPT Γ-point phonons with their ground state (20 atoms, 216 k-points): 3.3 min on 16 vCPUs (Intel Xeon).", "Together these used 1.8 vCPU-hours."]}}